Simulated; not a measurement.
{"formula": "K2AcNpS4", "space_group": "P2/m", "property": "relaxed structure and formation energy", "method": {"name": "r²SCAN+rVV10", "program": "dft", "known_error": "On compounds of Pa to Cm in our tests, with or without rVV10, it missed over 50 measured formation enthalpies by 0.07 to 0.08 eV per atom and 147 volumes by 2.2% on average."}, "notes": ["A learned potential took the relaxation's first steps, and DFT finished it. No distortion of lower symmetry was looked for, except any that an order of spins or orbitals brings, so the crystal may be unstable against one.", "The values with spin–orbit coupling rest on a further run, with no atom moved and the spins started along c. All the others leave it out. With Pa to Cm we haven't tested the coupling's effect on the formation energy against measurement, and it can differ much between functionals and between programs.", "The hull is built from a list of measured and predicted phases of these elements, in the same method. Most of those were relaxed by a learned potential and then loosely by DFT, which in a few left the potential's cell as it was.", "In our tests the cohesive energies of Th to Cm missed by up to 1 eV per atom.", "A label such as K1 counts that element's sites, in the structure's order.", "The formation energy is relative to bcc K, fcc Ac, α-Np and orthorhombic S₈.", "Our list of phases has no other structure of this formula, so none was compared.", "A partly filled 5f shell has several states in r²SCAN, and a calculation can end in one that is up to 0.1 eV per atom above the lowest, with another gap and another ranking of the magnetic orders.", "The moments on neptunium are the spins alone, without the orbital moment, which opposes the spin and is usually as large or larger. The real moments on neptunium, and their order, may be quite different, or they may vanish.", "Actinium and neptunium have no stable isotopes, so this crystal is radioactive.", "With spin–orbit coupling a gap in r²SCAN+rVV10 is usually too narrow, so it needn't be nearer the real one than the gap without.", "r²SCAN+rVV10 can choose the wrong magnetic order, or give one to a crystal that really has none."], "caution": "Some of these results are doubtful; see the notes after them.", "structure": {"cell": {"a": 7.426, "b": 4.277, "c": 7.694, "beta": 108.7}, "sites": [["K", "1a", 0, 0, 0], ["K", "1e", 0.5, 0.5, 0], ["Ac", "1f", 0, 0.5, 0.5], ["Np", "1g", 0.5, 0, 0.5], ["S", "2m", 0.2515, 0, 0.7164], ["S", "2n", 0.2743, 0.5, 0.2896]], "relaxed_in": "r²SCAN+rVV10", "before_relaxation": {"source": "a calculated one from the Alexandria database", "space_group": "P2/m", "cell": {"a": 7.435, "b": 4.271, "c": 7.797, "beta": 108.52}, "sites": [["K", "1a", 0, 0, 0], ["K", "1e", 0.5, 0.5, 0], ["Ac", "1f", 0, 0.5, 0.5], ["Np", "1g", 0.5, 0, 0.5], ["S", "2m", 0.2518, 0, 0.7125], ["S", "2n", 0.2806, 0.5, 0.2975]]}}, "values": {"formation_energy_eV_per_atom": -2.055, "energy_above_hull_meV_per_atom": 11, "cohesive_energy_eV_per_atom": 4.92, "band_gap_eV": 1.08, "gap_is_direct": true, "least_direct_gap_eV": 1.08, "density_g_per_cm3": 4.81, "volume_Å3_per_atom": 28.93, "magnetic_order": "antiferromagnetic", "kind_of_order_is_decided_in_this_method": false, "net_moment_μB_per_formula_unit": 0.0, "formation_energy_with_spin_orbit_eV_per_atom": -2.028, "band_gap_with_spin_orbit_eV": 0.84, "dimensions_of_bonding": 3, "is_polar": false, "nearest_neighbours_Å": {"Np–S": 2.85, "Ac–S": 2.97, "K–S": 3.19}, "neighbours": {"K1": "6 S (4 at 3.28 and 2 at 3.30 Å) [KS₆ octahedron, angles 81 to 99°]", "K2": "6 S at 3.19 Å [KS₆ octahedron, angles 81 to 99°]", "Ac": "6 S (4 at 2.97 and 2 at 2.98 Å) [AcS₆ octahedron, angles 84 to 96°]", "Np": "6 S (2 at 2.85 and 4 at 2.87 Å) [NpS₆ octahedron, angles 84 to 96°]", "S1": "1 Np at 2.85 Å, 2 Ac at 2.97 Å and 3 K (2 at 3.19 and 1 at 3.30 Å)", "S2": "2 Np at 2.87 Å, 1 Ac at 2.98 Å and 3 K (1 at 3.19 and 2 at 3.28 Å)"}, "lowest_mixture_of_other_formulas": [{"formula": "KAcS2", "space_group": "R-3m", "share_of_atoms": 0.5, "formation_energy_eV_per_atom": -2.193, "structure_is_by_analogy": true}, {"formula": "KNpS2", "space_group": "R-3m", "share_of_atoms": 0.5, "formation_energy_eV_per_atom": -1.941, "structure_is_from": "Alexandria"}], "energy_above_that_mixture_meV_per_atom": 11}, "notes_on_the_results": {"notes": ["Through its 6 S, Ac shares edges with 2 Ac and 4 Np. Through its 6 S, Np shares edges with 4 Ac and 2 Np. That count leaves out K.", "The magnetic order is undecided, since the lowest states are too close to rank with confidence.", "The gap depends on the order: in r²SCAN+rVV10 and on the same k-points, another state, with a net moment of 4.0 μB per formula unit, has a gap that is 0.11 eV narrower.", "Its gap is called direct or indirect in the zone of the magnetic cell, which is twice as large as the crystal's primitive cell and folds its bands. r²SCAN puts the filled 5f levels of neptunium too high and the empty ones too low, so the real gap may be much wider than r²SCAN's."]}, "run_times": {"relaxation_and_ground_state": ["The learned potential PET-OMat, first guess at the structure, which DFT may not use (8 atoms): 7 s on 4 vCPUs (AMD EPYC).", "r²SCAN+rVV10 single point, 5 runs (8 atoms, spin-polarised): from 1.9 min to 2.4 min (both of those: 96 k-points, light settings) on 4 vCPUs (Intel Xeon), summing to 11 min.", "r²SCAN+rVV10 single point, 11 runs (spin-polarised): from 25 s (16 atoms, 48 k-points, light settings) to 1.9 min (8 atoms, 256 k-points) on 16 vCPUs (Intel Xeon), summing to 11 min.", "r²SCAN+rVV10 relaxation (8 atoms, 80 k-points, spin-polarised, 6 steps): 2.4 min on 16 vCPUs (Intel Xeon).", "r²SCAN+rVV10 single point with band energies, 3 runs (16 atoms, spin-polarised): from 43 s (16 k-points, bands at 11 k-points) to 2.2 min (84 k-points, bands at 72 k-points) on 16 vCPUs (Intel Xeon), summing to 4.5 min.", "r²SCAN+rVV10+SOC single point with band energies, 2 runs (16 atoms, 16 k-points): 3.9 min (bands at 11 k-points) and 22 min (with a search for the band edges over many further k-points) on 16 vCPUs (Intel Xeon).", "Together these used 12 vCPU-hours."]}}